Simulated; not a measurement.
{"formula": "Ag2AuZnGa", "space_group": "P2_1/m", "property": "Mössbauer parameters", "of": {"nucleus": "197Au"}, "method": {"name": "r²SCAN", "program": "dft", "known_error": "Those of linear gold(I) were 11 to 38% too small, and those of square-planar gold(III) up to 1.9 mm/s off, most of all where the measured one is near zero."}, "notes": ["Spin–orbit coupling is left out, which can move the gradients at and beside Au. In our tests it moved some heavy elements' by next to nothing, and Bi's in Bi₂Se₃ by over half."], "values": {"sites": {"Au": {"isomer_shift_mm_per_s": null, "quadrupole_splitting_mm_per_s": -0.34, "Vzz_1e21_V_per_m2": -3.1, "asymmetry": 0.53, "Vzz_axis": "towards a neighbouring Ag"}}}, "structure": {"cell": {"a": 4.965, "b": 4.601, "c": 7.563, "beta": 108.24}, "sites": [["Ag", "2e", 0.1688, 0.25, 0.496], ["Ag", "2e", 0.7455, 0.25, 0.6993], ["Au", "2e", 0.3384, 0.25, 0.9017], ["Zn", "2e", 0.575, 0.25, 0.3001], ["Ga", "2e", 0.9642, 0.25, 0.107]], "relaxed_in": "r²SCAN", "starting_structure": "a calculated one from the Alexandria database"}, "ground_state": {"method": "r²SCAN", "program": "dft", "energy_above_hull_meV_per_atom": 72, "magnetic_order": "none"}, "notes_on_the_results": {"notes": ["The parameters are for atoms at rest. Velocities are for the γ ray of 77.3 keV. The splitting has the sign of eQVzz, for the ground level's tabulated quadrupole moment Q of +547 mb (Stone, IAEA, INDC(NDS)-0833, 2021).", "At Au the isomer shift comes out as +1.54 mm/s.", "At Au, a coarser mesh of k-points changes the quadrupole splitting by 0.03 mm/s.", "By Löwdin's projections in the DFT code, Au's d orbitals hold 9.69 electrons, and dxy + dx²−y² − (dxz + dyz)/2 − dz² is +0.02, with z along the axis of Vzz. These counts move charge from anions to cations, so they compare only between sites with like neighbours, and to about 0.03 electron. A positive imbalance makes Vzz more positive, but uneven p orbitals, which aren't counted, often outweigh it.", "The isomer shift is against a source in Pt, from the density at the nucleus by a straight line that is fitted to the measured shifts of 12 sites. It misses those by nearly a fifth of their range, so the shift isn't given as a value."]}, "run_times": {"this_property": ["r²SCAN single point with electric field gradients (10 atoms, 2,448 k-points): 42 s on 16 vCPUs (Intel Xeon).", "r²SCAN single point with electric field gradients on a coarser k-mesh as a check (10 atoms, 1,078 k-points): 72 s on 4 vCPUs (Intel Xeon).", "r²SCAN single point (10 atoms, 560 k-points): 27 s on 16 vCPUs (Intel Xeon).", "Together these used 23 vCPU-minutes."]}}